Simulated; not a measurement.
{"formula": "FrBaAs", "space_group": "Pnma", "property": "electric field gradients and quadrupole couplings", "method": {"name": "r²SCAN+rVV10", "program": "dft", "known_error": "In our tests on 74 crystals, 83 quadrupole couplings of various elements lay typically 10% from the measured ones, and within 25% four times in five, though small ones can be far off."}, "notes": ["The gradients are for atoms at rest. Vzz is the tensor's principal value of largest size. A coupling is the size of eQVzz/h, for the isotope's tabulated quadrupole moment Q (Stone, IAEA, INDC(NDS)-0833, 2021).", "We haven't compared a gradient at Fr with measurement, so the known error doesn't cover it.", "The values leave out spin–orbit coupling.", "The remaining notes are on the crystal's structure and ground state.", "Nearly all the compounds of Fr from which the hull is built are copies of like elements' compounds, so a missing competing phase is likelier than usual.", "The gap in r²SCAN+rVV10 is typically 20 to 30% too narrow, by our tests."], "caution": "Some of these results are doubtful; see the notes after them.", "structure": {"cell": {"a": 9.473, "b": 5.574, "c": 9.356}, "sites": [["Fr", "4c", 0.0131, 0.25, 0.1652], ["Ba", "4c", 0.1538, 0.25, 0.5834], ["As", "4c", 0.3087, 0.25, 0.8969]], "relaxed_in": "r²SCAN+rVV10", "starting_structure": "a guess, made by putting other elements into another crystal's structure, with its cell estimated from like compounds, by learned potentials and a fit to DFT's volumes"}, "values": {"sites": {"Fr": {"Vzz_1e21_V_per_m2": 10.9, "asymmetry": 0.81}, "Ba": {"Vzz_1e21_V_per_m2": 7.16, "asymmetry": 0.31, "isotope": "137Ba", "quadrupole_coupling_size_MHz": 40.8, "highest_NQR_line_MHz": 20.7}, "As": {"Vzz_1e21_V_per_m2": 2.18, "asymmetry": 0.21, "Vzz_axis": "at 47° to its shortest bond (to Ba)", "isotope": "75As", "quadrupole_coupling_size_MHz": 16.4, "highest_NQR_line_MHz": 8.24}}}, "ground_state": {"method": "r²SCAN+rVV10", "program": "dft", "energy_above_hull_meV_per_atom": 0, "magnetic_order": "none"}, "notes_on_the_results": {"notes": ["By Löwdin's projections, As's p orbital along the axis of Vzz holds 1.43 electrons, and the two across it 1.41 each on average. These counts move charge from anions to cations, so they compare only between sites with like neighbours, and to about 0.03 electron. In our tests an imbalance of under 0.2 electron followed the gradient poorly.", "Where the asymmetry is near 1, Vzz's sign and axis say little."]}, "run_times": {"this_property": ["r²SCAN+rVV10 single point with electric field gradients (12 atoms, 90 k-points): 62 s on 4 vCPUs (Intel Xeon).", "r²SCAN+rVV10 single point (12 atoms, 90 k-points): 1.9 min on 4 vCPUs (Intel Xeon).", "Together these used 12 vCPU-minutes."]}}